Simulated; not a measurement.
{"formula": "Mg2PdBi2", "space_group": "Ibam", "property": "Bader charges", "method": {"name": "r²SCAN, with Bader's analysis of the density", "program": "our DFT code", "known_error": "In our tests on over 100 crystals, our DFT code's and VASP's mean charges of an element differed by 0.01 e in the median, and by about 0.3 e at most, in perchlorates, where our DFT code's match a calculation with all the electrons."}, "notes": ["A Bader charge is not an oxidation state: in a salt it's usually smaller, and in an alloy it also counts how the atoms share the space.", "Our own script averages the atoms' charges, and gives any maximum of the density on a bond between two like atoms of a non-metal or metalloid to those atoms.", "Electrons between the atoms, as in an electride, count as an atom's unless the density has a maximum there.", "The values leave out spin–orbit coupling."], "values": {"mean_charges_e": {"Mg": 1.52, "Pd": -1.17, "Bi": -0.94}, "mean_basin_volumes_Å3": {"Mg": 7.6, "Pd": 24.2, "Bi": 40.7}}, "structure": {"cell": {"a": 6.338, "b": 12.62, "c": 6.042}, "sites": [["Mg", "8j", 0.1927, 0.4031, 0], ["Pd", "4a", 0, 0, 0.25], ["Bi", "8j", 0.2297, 0.1522, 0]], "relaxed_in": "r²SCAN", "starting_structure": "a calculated one from the Alexandria database"}, "ground_state": {"method": "r²SCAN", "program": "our DFT code", "energy_above_hull_meV_per_atom": 67, "magnetic_order": "none"}, "run_times": {"this_property": ["Our DFT code, r²SCAN single point with Bader charges (10 atoms, 360 k-points): 27 s on 4 vCPUs (AMD EPYC)."]}}